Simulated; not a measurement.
{"formula": "Ba5ZrN4F2", "space_group": "Amm2", "property": "band gap", "method": {"name": "HSE06, without phonons or spin–orbit coupling, but for the values that name the coupling", "program": "dft", "known_error": "In our tests on 150 semiconductors to which it gave 1 to 4 eV, HSE06 missed the measured gap by 0.3 eV on average, and was up to about 1 eV too narrow in ionic ones."}, "notes": ["Coordinates of k are in the reciprocal axes of the conventional cell."], "structure": {"cell": {"a": 7.802, "b": 10.595, "c": 6.431}, "sites": [["Ba", "2a", 0, 0, 0], ["Ba", "8f", 0.2785, 0.1802, 0.4903], ["Zr", "2b", 0.5, 0, 0.0132], ["N", "4c", 0.2805, 0, 0.2041], ["N", "4e", 0.5, 0.1608, 0.8215], ["F", "4d", 0, 0.2116, 0.7641]], "relaxed_in": "r²SCAN", "starting_structure": "a calculated one from the Alexandria database"}, "values": {"band_gap_eV": 1.81, "gap_type": "indirect, but nearly direct", "valence_top_at": "zone-boundary point k = (0.5, 0, 0)", "conduction_bottom_at": "Γ", "least_direct_gap_eV": 1.84, "least_direct_gap_at": "Γ", "band_gap_with_spin_orbit_eV": 1.8}, "ground_state": {"method": "r²SCAN", "program": "dft", "energy_above_hull_meV_per_atom": 35, "band_gap_eV": 1.29, "magnetic_order": "none"}, "notes_on_the_results": {"notes": ["The gap with spin–orbit coupling is HSE06's, less the 0.01 eV that the coupling takes from the gap in r²SCAN on this structure."]}, "run_times": {"this_property": ["HSE06 single point with band energies (12 atoms, 84 k-points, bands at 3 k-points): 31 s on 16 vCPUs (AMD EPYC).", "r²SCAN+SOC single point with band energies (12 atoms, 45 k-points, with a search for the band edges over many further k-points): 69 s on 16 vCPUs (AMD EPYC).", "Together these used 27 vCPU-minutes.", "Of these, the runs added for a study of the band edges with spin–orbit coupling (methods run: r²SCAN+SOC) used 18 vCPU-minutes.", "A calculation may also rest on runs that weren't added for it."]}}